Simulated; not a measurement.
{"formula": "K2Te", "space_group": "Fm-3m", "property": "the gap in a hybrid that is tuned to an exact condition in this crystal", "method": {"name": "an optimally tuned hybrid, starting from the crystal as relaxed in r²SCAN+rVV10", "program": "Our DFT code; Quantum ESPRESSO 7.5 and the patched development version 8.0dev_s227 for the tuning; Wannier90 4.0.3", "run_in": "an optimally tuned hybrid with spin–orbit coupling", "in_general": "It is a PBE-based variant of Wing et al.'s hybrid (arXiv:2012.03278). Exact exchange has a share 1/ε∞ at long range. At short range it is tuned until removing an electron from a valence Wannier function costs its level's depth. Elements beyond Ni bring spin–orbit coupling. On 16 simple solids' measured cells, ours missed measured gaps by 0.13 eV on average, 0.4 at worst, allowing for omitted zero-point motion. Quantum ESPRESSO gives the energies, Wannier90 the function, pydefect the images' term and our DFT code the bands. Our own scripts find the share and the function's level and spread, and take spin–orbit coupling and off-mesh edges from a simpler hybrid.", "caveats": ["With r²SCAN's permittivity in place of a hybrid's, this version's gaps lay 0.1 eV under the published method's on average in 16 solids, and 0.3 eV under at most."]}, "notes": ["The crystal as relaxed in r²SCAN+rVV10 was calculated, with no atom moved, in a hybrid based on PBE whose share of exact exchange changes smoothly with the distance between electrons, from one value to another, and is half-way at 1.3 Å. That distance, set by a range parameter of 0.2 per bohr, is held fixed. Quantum ESPRESSO and Wannier90 tuned the share, and our DFT code gave the bands.", "The share at short range was tuned on a Wannier function of the topmost isolated valence bands (3 per formula unit), the one whose mean level was highest in a first trial. Its centre is at Te, and its spread is 3.00 Å²."], "structure": {"cell": {"a": 8.12}, "sites": [["K", "8c", 0.25, 0.25, 0.25], ["Te", "4a", 0, 0, 0]], "relaxed_in": "r²SCAN+rVV10", "starting_structure": "a measured one from the Crystallography Open Database"}, "values": {"band_gap_by_the_optimally_tuned_hybrid_in_eV": 4.06, "excess_of_the_least_direct_gap_over_the_band_gap_by_the_optimally_tuned_hybrid_in_eV": 0.05, "tuned_share_of_exact_exchange_at_short_range_in_%": 45.8, "spread_of_the_Wannier_function_that_it's_tuned_on_in_Å²": 3.0}, "notes_on_the_results": {"notes": ["At long range the share is 30.9%, the inverse of the electronic permittivity, which by perturbation theory in r²SCAN is 3.24.", "In exact theory, taking an electron out of the highest filled level costs just that level's depth. A solid's bands are too spread out to show whether a hybrid obeys this, so it is asked of the function. In a cell of 18 atoms, with 0.69 eV added for the hole's periodic images, taking the electron out cost 0.19 eV more than the depth at a share of 32%, and 0.04 eV more than the depth at a share of 43%. A straight line through those gives the tuned share, 45.8%. An error of a tenth in the images' term would move that by 5.1 points.", "Band gap in the tuned hybrid, with spin–orbit coupling: 4.06 eV, indirect, from L to Γ. The least direct gap is 4.11 eV, at Γ. Without the coupling the band gap is 4.31 eV."]}, "run_times": {"this_calculation": ["Our DFT code, r²SCAN DFPT permittivity and Born charges with their ground state (3 atoms, 5×5×5 k-mesh, 5×5×5 k-mesh for the density and further k-points of its own for the field's response): 7 s on 4 vCPUs (AMD EPYC).", "pydefect, image-charge correction: 2 s on 4 vCPUs (AMD EPYC).", "Our DFT code, PBE-based global hybrid single point with band energies (3 atoms, 4×4×4 k-mesh, bands at 1 k-point): 5 s on 16 vCPUs (AMD EPYC).", "Our DFT code, range-separated hybrid single point (3 atoms, 4×4×4 k-mesh): 4 s on 16 vCPUs (AMD EPYC).", "Our DFT code, r²SCAN+SOC single point with band energies (3 atoms, 4×4×4 k-mesh, with a search for the band edges over many further k-points): 3 s on 16 vCPUs (AMD EPYC).", "Our DFT code, PBE-based global hybrid+SOC single point (3 atoms, 4×4×4 k-mesh): 14 s on 16 vCPUs (AMD EPYC)."]}}